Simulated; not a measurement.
{"material": "amorphous Zr₅₅Si₃₇La₈ oxide", "nominal_atomic_percent": {"La": 2.7, "O": 66.22, "Si": 12.5, "Zr": 18.58}, "how_its_cells_were_made": "The learned potential PET-MAD-S 1.6 cooled 6 melts of about 101 atoms (starting temperature 3500 to 4300 K) at 77 to 95 K/ps, with its pressure corrected to DFT's, to 45% of their starting temperature, and then to 300 K in a few ps. VASP, in r²SCAN+rVV10 without spin, then relaxed each glass's atoms and volume at 0 K. Springs kept the hot anions from pairing. So fast a quench leaves more disorder than a real glass has, and the composition may really crystallise or unmix.", "cell": "Number 5 of 6. One cell's values scatter about the glass's.", "atoms_in_the_cell": {"La": 4, "O": 66, "Si": 12, "Zr": 18}, "structure": {"method": "A learned potential's quench, last relaxed in r²SCAN+rVV10 by our DFT code.", "cubic_cell_side_angstrom": 11.017, "positions_angstrom": {"La": [[0.74, 5.69, 10.64], [2.46, 9.08, 1.69], [10.32, 5.6, 6.48], [0.5, 2.11, 9.05]], "O": [[9.18, 7.44, 7.39], [8.94, 10.82, 1.32], [8.26, 3.4, 3.07], [0.98, 2.58, 4.1], [8.96, 6.07, 4.39], [5.53, 4.57, 5.85], [7.48, 8.41, 3.57], [10.39, 3.6, 10.63], [3.53, 4.55, 8.88], [11.01, 10.91, 10.68], [3.86, 7.02, 2.35], [1.37, 5.94, 4.3], [2.74, 1.48, 5.76], [0.42, 10.14, 2.17], [2.12, 6.3, 7.31], [3.0, 9.24, 6.65], [3.12, 1.8, 9.24], [3.28, 10.67, 10.77], [6.77, 1.16, 2.52], [6.75, 1.96, 9.58], [8.12, 2.66, 0.52], [4.52, 9.33, 3.73], [0.98, 0.06, 5.04], [6.49, 7.01, 9.94], [10.38, 7.1, 9.98], [1.15, 7.04, 1.77], [6.09, 7.93, 1.45], [10.05, 9.58, 8.65], [0.29, 7.86, 5.9], [4.96, 5.19, 0.63], [6.44, 10.32, 0.22], [8.18, 8.55, 10.62], [1.54, 8.8, 9.76], [6.5, 2.68, 4.68], [5.17, 10.63, 8.28], [8.73, 1.21, 4.46], [10.99, 4.78, 2.2], [4.98, 6.59, 7.57], [6.44, 5.61, 2.97], [6.61, 6.72, 5.36], [4.14, 6.76, 5.06], [0.06, 2.0, 6.54], [6.16, 4.49, 9.29], [9.95, 8.38, 3.35], [0.99, 4.28, 8.26], [4.37, 8.37, 9.45], [1.97, 8.88, 4.15], [8.3, 5.27, 10.91], [9.25, 2.24, 8.44], [7.34, 0.74, 6.97], [8.56, 7.01, 1.83], [2.86, 0.39, 2.99], [5.19, 2.13, 7.35], [2.99, 3.97, 6.37], [1.31, 10.88, 8.46], [2.14, 2.02, 0.6], [3.91, 2.97, 3.54], [2.49, 4.83, 1.96], [3.04, 6.46, 10.88], [8.97, 5.05, 8.39], [9.47, 9.89, 6.11], [5.0, 0.35, 5.64], [10.76, 1.64, 1.71], [4.73, 1.93, 0.18], [7.55, 9.17, 8.04], [8.69, 3.79, 5.93]], "Si": [[0.4, 9.9, 9.42], [5.27, 6.16, 6.08], [3.61, 5.85, 1.28], [7.56, 1.98, 3.65], [5.76, 0.58, 7.06], [10.54, 0.07, 1.26], [1.2, 5.74, 2.72], [3.27, 1.25, 10.77], [1.14, 1.63, 5.4], [9.07, 9.08, 7.44], [8.75, 7.34, 3.42], [2.43, 4.73, 7.65]], "Zr": [[6.32, 9.13, 9.58], [4.41, 2.8, 5.43], [6.67, 1.26, 0.54], [8.93, 1.84, 6.41], [2.34, 2.26, 2.64], [4.99, 2.89, 9.18], [10.92, 9.41, 4.69], [8.21, 3.56, 9.6], [4.68, 6.22, 9.5], [7.31, 4.7, 4.62], [2.23, 7.43, 5.6], [6.84, 6.06, 1.04], [9.77, 3.32, 1.54], [7.84, 9.11, 1.43], [3.13, 9.79, 8.64], [5.5, 7.66, 3.56], [8.61, 6.8, 9.35], [3.25, 10.51, 4.84]]}}, "density": {"method": "The volume that VASP's r²SCAN+rVV10 gave after the learned potential's quench.", "known_error": "It was 4% from the measured density (root mean square) in 45 oxide glasses and dense films.", "g_per_cm3": 4.46}, "thermal_conductivity": {"method": "Calculated by the harmonic theory of Allen and Feldman, in r²SCAN+rVV10 without spin, by our plane-wave PAW DFT code. That relaxed the cell's atoms again at its volume, to 0.003 eV/Å, and found its force constants by perturbation theory, at 500 eV and Γ. They were interpolated to 4×4×4 wavevectors, with the long-ranged forces of the Born charges. A mode's diffusivity sums its couplings to the others by the heat flux, and we gave that sum's delta function a Gaussian's standard deviation of 1.2 meV, which is four spacings of the lower half of the modes. The modes have Bose–Einstein statistics, and the structure is frozen at every temperature. Anharmonicity, the long free paths of sound waves, any electrons' heat and a film's interfaces are left out.", "known_error": "It usually reads low, and it failed its check on films. For about 55 bulk oxide glasses at room temperature, it gave a median 0.8 of the measured value, and 0.65 to 1.1 for eight in ten. About a quarter of those were measured as diffusivities, which we multiplied by our own heat capacities. For 19 oxide and nitride films the median was 0.8 too, but that range was 0.5 to 1.6, and it predicted the changes between one laboratory's films no better than assuming none. In–Zn and In–Ga–Zn oxides read 0.45 to 0.75, and no oxide of Hf or Zr could be checked. Other temperatures are nearly unchecked, and the cold values can be much lower still, as Si₃N₄'s was at 100 K.", "cautions": ["Some of these results are doubtful; see the notes after them."], "at_300_k_w_per_m_k": 0.771, "along_x_y_and_z_at_300_k_w_per_m_k": [0.771, 0.734, 0.809], "by_temperature_w_per_m_k": {"100 K": 0.408, "150 K": 0.549, "200 K": 0.649, "250 K": 0.72, "300 K": 0.771, "400 K": 0.838, "500 K": 0.876, "600 K": 0.9}, "notes_on_the_results": {"cautions": ["In this cell, some interpolated modes away from Γ are imaginary, and are left out."]}}, "dielectric_response": {"method": "Perturbation theory in r²SCAN+rVV10 by our DFT code, on a shifted 2×2×2 mesh, with the ions' part from the harmonic modes at Γ. One soft mode can dominate that part in a cell.", "known_error": "These weren't themselves checked against measurements. In 356 oxide cells both constants were a median 2% above those of a method in VASP, whose static constant erred by about 25% against measured oxides. That one was 1.6 to 1.8 times too high for five of nine films with much La or Zr, and only 0.4 to 0.6 of the four highest measured constants, those of Nb₂O₅, SrTa₂O₆, LaLuO₃ and a bismuth borate.", "electronic_dielectric_constant": 3.65, "static_dielectric_constant": 16.0, "mean_born_charges_e": {"La": 4.23, "O": -2.21, "Si": 3.43, "Zr": 4.88}}, "run_times": ["r²SCAN+rVV10 relaxation, perturbation theory with a field and Allen–Feldman sums in our DFT code (100 atoms): 536 s on 16 vCPUs (AMD EPYC)."]}